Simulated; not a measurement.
{"step": "Si• + NH₃ → Si–NH₂ + H", "site": "a dangling bond on Si, backed by two Ge and one O", "place": "0.4 Å into the Si₀.₇₅Ge₀.₂₅ from interface 4, the lower (001) face of Si₀.₇₅Ge₀.₂₅ under SiO₂", "stack": "HfO₂/SiO₂ on Si₀.₇₅Ge₀.₂₅(001)", "series": ["a molecule that passivates one dangling bond and frees an H atom (at H114, a dangling bond on Si, backed by two Ge and one O) in a stack of HfO₂/SiO₂ on Si₀.₇₅Ge₀.₂₅(001), by the molecule", "the step X• + NH₃ → X–NH₂ + H (X is the site's own atom), at the dangling bonds in a stack of HfO₂/SiO₂ on Si₀.₇₅Ge₀.₂₅(001)"], "model": "The clean cell has 289 atoms and is 10.9 × 10.9 Å in the plane. It repeats 16 Å of Si₀.₇₅Ge₀.₂₅, 6 Å of amorphous SiO₂, 10 Å of amorphous HfO₂ and 6 Å of amorphous SiO₂, with no vacuum. The cell is a periodic stack of 16 Å of Si₀.₇₅Ge₀.₂₅(001), at Si's r²SCAN lattice in the plane, and 10 Å of amorphous HfO₂, of about 9.5 g/cm³, with 6 Å of amorphous SiO₂ between them on each side. The alloy is ordered, and its outermost plane on each face is all Si. The channel's two faces have 24 Si–O and 4 Si–H bonds, and 2 Si–Si between their own atoms. The film has just enough oxygen to close every shell. The learned potentials NEP89 and PET-MAD melted the film and cooled it over about 160 ps, with restraints that kept the faces' chosen bonds, the layers and a small dipole, and kept it from crystallising. It was chosen from several such quenches for a clean gap and a weak field in the channel, in r²SCAN, as HfO₂/SiO₂ on Si(001), whose elements were then changed. r²SCAN made and undid 12 defects in it, to let it settle, and relaxed its atoms and its period. A real interface has many local structures, and this is only one model.", "method": "Plane-wave PAW DFT in our DFT code, with waves that fade out about a cutoff of 510 eV and end at 561, the one k-point (¼, ¼, ¼) and 0.01 eV of Gaussian smearing. A model of springs sketched routes for this step, with its possible partners and the sides from which they meet. PET-MAD and another learned potential followed those, and proposed 8 routes. The meta-GGA r²SCAN took a single point at each one's top, and relaxed the ends of each, with all atoms free in a fixed lattice. It ran a climbing-image nudged elastic band of five inner images on 2 of them, and the one with about the lowest top is given, with a preference for the named bonds and for low ends. The screened hybrid HSE06 then relaxed that route's ends and band again. The values in the double range-separated hybrid HISS and the long-range corrected hybrid LC-ωPBE are single points on HSE06's structures. The values in r²SCAN+rVV10 and the GGA RPBE are single points on r²SCAN's structures. The periodic images of each stage's fitted dipole are removed by this study's own model of layered dielectrics. Every functional's start, top and end were solved with a search for lower electronic states. This is one step at one site of one model, and another mechanism can be lower. The energies have no vibrations, tunnelling or temperature.", "known_errors": "Against 10 measured activation energies of H₂'s reaction with dangling bonds and of the H's loss, with zero-point terms, HSE06 was 0.35 eV off on average (16% of their size). That missed our marks, but beat predicting no change between like cases. The others' mean misses were: HISS 0.36 eV (17%), r²SCAN 0.39 eV (18%). At the Si and Ge of a channel, its barriers counted from H₂ in the gas were on average 0.33 eV too low (21%), and its energies to free an H atom 0.48 eV too high (18%). Some of the measured barriers count from H₂ dissolved in the oxide, which could move that first error by 0.1 eV (6%) either way. Those are all in Si, SiGe, SiC or SiO₂, and no other material's, passivant's or step's energy was checked. In 162 cases drawn at random, a wider search from another seed found a top over 0.1 eV lower in r²SCAN for 11, by up to 1.05 eV (65% of its barrier). In 124 cases, VASP's r²SCAN barrier on the same structures differed by 0.01 eV on average (0.9%). A site alone was relaxed once from the clean stack's structure, with no search for lower forms. ", "notes": ["In HSE06 and r²SCAN the step between the relaxed ends differs from its name, as Si4–N290 is bonded at both ends.", "In HSE06 and r²SCAN the end reacted as it relaxed, so it was relaxed again with N290–H293 held apart, at about a learned potential's distance. It is no minimum, and energies that count from it depend on that distance.", "In HSE06 and r²SCAN the H that is given off ends bonded to Hf266, and not as a free atom.", "In HSE06 and r²SCAN the program warned that the band's barrier is doubtful.", "In HSE06 and r²SCAN no point of the path is higher than its end, which stands for the top.", "In HSE06, HISS, r²SCAN, r²SCAN+rVV10 and RPBE the start has an electron in the stack's own bands, or on atoms further from the site. Its energy then may depend on this thin cell, so no barrier or reaction energy uses it.", "In LC-ωPBE the start has spin or a change of bonds elsewhere in the stack. Its energy then depends on this thin cell, so no barrier or reaction energy uses it."], "conventions": "The reaction energy is the end's less the start's. Each is this route's own local minimum, with the reactants or the products side by side, and their lowest form can lie well under it. Atoms keep their numbers in the clean stack, but for added ones and the site's own H, which follow those, and z runs across the layers. Each near atom is given in one periodic image, so a bond may cross the cell's edge. An IAO charge is an atom's charge in our DFT code's intrinsic atomic orbitals.", "bonds_in_HSE06": {"broken": ["N290–H293"], "formed": ["Hf266–H293"]}, "reverse_barrier_eV": {"HSE06": 0.0, "HISS": 0.0, "LC-ωPBE": 0.0, "r²SCAN": 0.0, "r²SCAN+rVV10": 0.0, "RPBE": 0.0}, "eV over the neutral dangling bond alone and NH₃ in the gas": {"top": {"HSE06": 0.29, "HISS": 0.26, "LC-ωPBE": 0.27, "r²SCAN": -0.01, "r²SCAN+rVV10": -0.26, "RPBE": 0.65}, "end": {"HSE06": 0.29, "HISS": 0.26, "LC-ωPBE": 0.27, "r²SCAN": -0.01, "r²SCAN+rVV10": -0.26, "RPBE": 0.65}}, "paths": {"HSE06": {"distance_along_it_angstrom": [0.0, 0.06, 0.71, 0.74, 1.41, 1.74, 2.07], "uncorrected_energy_eV": [0.0, 0.0, 0.1, 0.09, 0.61, 0.89, 0.95], "lengths_angstrom": {"Si4–N290": [1.92, 1.91, 1.95, 1.94, 1.91, 1.82, 1.76], "Hf266–H293": [3.55, 3.58, 3.31, 3.32, 2.87, 2.57, 2.37], "N290–H293": [1.02, 1.02, 1.03, 1.03, 1.09, 1.47, 1.89]}}, "r²SCAN": {"distance_along_it_angstrom": [0.0, 0.35, 0.72, 1.04, 1.4, 1.71, 2.08], "uncorrected_energy_eV": [0.0, 0.01, 0.08, 0.28, 0.45, 0.72, 0.77], "lengths_angstrom": {"Si4–N290": [1.92, 1.93, 1.95, 1.96, 1.93, 1.83, 1.76], "Hf266–H293": [3.56, 3.46, 3.32, 3.13, 2.87, 2.58, 2.36], "N290–H293": [1.02, 1.03, 1.03, 1.03, 1.09, 1.44, 1.89]}}}, "hydrogen's_vibrations_in_r²SCAN": {"moving_atoms_with_all_others_held": ["H293"], "harmonic_modes_per_cm": {"start": [1074, 1217, 3271], "top": [509, 571, 735], "end": [509, 571, 735]}, "zero_point_energy_to_add_eV": {"barrier": {"H": -0.232, "D": -0.164}, "reverse_barrier": {"H": 0.0, "D": 0.0}, "reaction_energy": {"H": -0.232, "D": -0.164}}}, "electrons_in_HSE06": {"gap of Si₀.₇₅Ge₀.₂₅, eV": 0.91, "start": {"iao_charges": {"N290": -0.72, "H291": 0.36, "H292": 0.35, "H293": 0.36, "Si4": 0.9}, "hirshfeld_spins": {"Si5": 0.06, "Si21": 0.04, "Si22": 0.04, "Si30": 0.04}}, "top": {"iao_charges": {"N290": -0.83, "H291": 0.33, "H292": 0.32, "H293": -0.04, "Si4": 1.01}, "hirshfeld_spins": {"H293": 0.47, "Hf266": 0.18, "N290": 0.17}, "localised orbitals over the valence edge of Si₀.₇₅Ge₀.₂₅": [{"eV": 0.9, "spin": "down", "filling": 0.0, "largest_shares": {"H293": 0.51, "Hf266": 0.1, "N290": 0.1}}]}, "end": {"iao_charges": {"N290": -0.83, "H291": 0.33, "H292": 0.32, "H293": -0.04, "Si4": 1.01}, "hirshfeld_spins": {"H293": 0.47, "Hf266": 0.18, "N290": 0.17}, "localised orbitals over the valence edge of Si₀.₇₅Ge₀.₂₅": [{"eV": 0.9, "spin": "down", "filling": 0.0, "largest_shares": {"H293": 0.51, "Hf266": 0.1, "N290": 0.1}}]}}, "ends_in_HSE06": {"start": [{"atom": "N290", "bonds_angstrom": {"H291": 1.019, "H292": 1.022, "H293": 1.024, "Si4": 1.916}, "bond_angles_degrees": [103.5, 106.6, 108.8, 109.1, 113.5, 115.2]}, {"atom": "H291", "bonds_angstrom": {"N290": 1.019}}, {"atom": "H292", "bonds_angstrom": {"N290": 1.022}}, {"atom": "H293", "bonds_angstrom": {"N290": 1.024}}, {"atom": "Si4", "bonds_angstrom": {"O110": 1.618, "N290": 1.916, "Ge10": 2.335, "Ge15": 2.341}, "bond_angles_degrees": [94.3, 106.7, 108.9, 111.3, 113.7, 118.8]}], "end": [{"atom": "N290", "bonds_angstrom": {"H291": 1.013, "H292": 1.013, "Si4": 1.758}, "bond_angles_degrees": [107.6, 116.2, 116.3]}, {"atom": "H291", "bonds_angstrom": {"N290": 1.013}}, {"atom": "H292", "bonds_angstrom": {"N290": 1.013}}, {"atom": "H293", "bonds_angstrom": {"Hf266": 2.372}}, {"atom": "Si4", "bonds_angstrom": {"O110": 1.619, "N290": 1.758, "Ge10": 2.374, "Ge15": 2.381}, "bond_angles_degrees": [103.1, 104.4, 107.2, 108.8, 115.0, 116.8]}]}, "near_atoms_in_HSE06_angstrom": {"start": {"H293": [0.01, -0.11, 1.2], "N290": [0.6, 0.4, 1.86], "H292": [0.53, 1.4, 1.66], "H291": [1.58, 0.14, 1.7], "Hf266": [-1.08, -1.15, -2.02], "O155": [-1.63, -1.44, -0.09], "O192": [1.36, -1.49, -2.19], "O187": [-1.92, 0.75, -2.23], "Si4": [-0.06, -0.14, 3.58], "O110": [-1.13, -1.18, 2.96], "O152": [1.03, 3.33, 0.6], "O134": [2.32, 0.87, -2.59], "O145": [-0.4, -3.14, -2.0], "O199": [3.1, 1.87, -0.37], "Si203": [-2.64, -2.6, 0.51], "Si185": [2.67, 3.05, 0.65], "O177": [4.15, -1.62, 0.32], "O115": [2.93, 2.55, 2.15], "Si257": [3.36, -3.02, 0.54], "O117": [2.71, -3.07, 2.02], "Si228": [-0.04, 4.59, 0.46], "Si3": [-2.11, -2.43, 3.42], "Ge10": [-1.28, 1.52, 4.68], "Ge15": [1.56, -1.33, 4.77], "Si7": [3.15, -2.49, 3.49], "O109": [-1.22, 4.16, 3.13], "O108": [4.21, -1.31, 3.18], "Si19": [-2.57, 0.03, 6.06], "Si20": [0.24, -2.68, 6.22]}, "top, those over 0.1 Å from the start": {"H293": [0.0, 0.0, 0.0], "N290": [0.61, 0.43, 1.73], "H292": [0.55, 1.43, 1.56], "H291": [1.56, 0.14, 1.52], "Hf266": [-1.05, -1.07, -1.84], "O155": [-1.82, -1.55, -0.07], "Si4": [-0.06, -0.14, 3.25], "O110": [-1.19, -1.25, 2.89], "Si203": [-2.79, -2.72, 0.52], "Ge10": [-1.25, 1.44, 4.56], "Ge15": [1.47, -1.3, 4.66]}, "end, those over 0.1 Å from the start": {"H293": [0.0, 0.0, 0.0], "N290": [0.61, 0.43, 1.73], "H292": [0.55, 1.43, 1.56], "H291": [1.56, 0.14, 1.52], "Hf266": [-1.05, -1.07, -1.84], "O155": [-1.82, -1.55, -0.07], "Si4": [-0.06, -0.14, 3.25], "O110": [-1.19, -1.25, 2.89], "Si203": [-2.79, -2.72, 0.52], "Ge10": [-1.25, 1.44, 4.56], "Ge15": [1.47, -1.3, 4.66]}}, "other_routes_in_r²SCAN": ["Its top lies 0.19 eV over the given one's, and in it Si4–N290 doesn't change as named."], "run_times": ["r²SCAN relaxation in our DFT code (289 atoms): 197 s on 16 vCPUs (AMD EPYC).", "r²SCAN single point with a search for lower states in our DFT code, 2 runs (288 to 289 atoms): 242 to 249 s each on 32 vCPUs (AMD EPYC).", "sketches of the reaction's routes from a model of springs: 4 s on 2 vCPUs (AMD EPYC).", "searches for saddles and their ends with a learned potential, and not DFT (292 atoms): 189 s on one shared H100.", "r²SCAN single point in our DFT code, 8 runs (292 atoms): 82 to 250 s each on 32 vCPUs (AMD EPYC, AMD EPYC 9755, Intel Xeon).", "r²SCAN relaxation of a reaction's end in our DFT code, 16 runs (288 to 292 atoms): 281 to 1,902 s each on 32 vCPUs (AMD EPYC, AMD EPYC 9755, Intel Xeon).", "search of the reaction's routes with the learned potential PET-MAD (292 atoms): 777 s on 16 vCPUs (AMD EPYC).", "r²SCAN relaxation of a reaction's end in our DFT code, 2 runs (292 atoms): 39 to 55 s each on one H100.", "r²SCAN elastic band in our DFT code, 2 runs (292 atoms): 159 to 508 s each on one H100.", "r²SCAN single point with a search for lower states in our DFT code, 2 runs (292 atoms): 26 to 40 s each on one H100.", "HSE06 relaxation in our DFT code (289 atoms): 642 s on 32 vCPUs (AMD EPYC).", "HSE06 single point with a search for lower states in our DFT code, 2 runs (288 to 289 atoms): 63 to 87 s each on one H200.", "HSE06 relaxation of a reaction's end in our DFT code, 3 runs (292 atoms): 50 to 120 s each on one H100.", "HSE06 elastic band in our DFT code (292 atoms): 497 s on one H100.", "HSE06 single point with a search for lower states in our DFT code, 2 runs (292 atoms): 86 to 100 s each on one H100.", "HSE06 relaxation of a reaction's end in our DFT code (288 atoms): 38 s on one H200.", "HISS single point with a search for lower states in our DFT code, 3 runs (289 to 292 atoms): 101 to 148 s each on one H100.", "HISS single point with a search for lower states in our DFT code (288 atoms): 79 s on one H200.", "RPBE single point with a search for lower states in our DFT code, 2 runs (292 atoms): 24 to 26 s each on one H100.", "RPBE single point with a search for lower states in our DFT code, 2 runs (288 to 289 atoms): 91 to 196 s each on 32 vCPUs (AMD EPYC).", "r²SCAN+rVV10 single point with a search for lower states in our DFT code, 2 runs (292 atoms): 22 to 34 s each on one H100.", "r²SCAN+rVV10 single point with a search for lower states in our DFT code, 2 runs (288 to 289 atoms): 119 to 217 s each on 32 vCPUs (AMD EPYC).", "LC-ωPBE single point with a search for lower states in our DFT code, 2 runs (292 atoms): 160 to 409 s each on one H100.", "LC-ωPBE single point with a search for lower states in our DFT code, 2 runs (288 to 289 atoms): 144 to 160 s each on one H200.", "r²SCAN displacements of hydrogen in our DFT code, 2 runs (292 atoms): 477 to 947 s each on 32 vCPUs (AMD EPYC 9755, Intel Xeon)."]}